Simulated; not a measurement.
{"formula": "ZrPd3Ge2", "space_group": "Pmc2_1", "property": "plasma frequency and Fermi velocity", "method": {"name": "r²SCAN", "program": "The DFT code and BoltzTraP2 26.3.1", "known_error": "In our tests on 28 metals, its plasma frequencies missed the measured ones by 13% in the median and were mostly too high, most of all in the magnets Fe and FeSn, at 1.7 and 2.6 times the measured."}, "notes": ["BoltzTraP2 interpolated the bands from 184 irreducible k-points. The sums over the Fermi surface are at 300 K, without spin–orbit coupling. The plasma frequency is Drude's, unscreened. All electrons are taken to have one mean free path λ, which isn't calculated. Correlations that make electrons heavier are left out."], "structure": {"cell": {"a": 3.745, "b": 7.794, "c": 6.77}, "sites": [["Zr", "2a", 0, 0.0803, 0], ["Pd", "2a", 0, 0.3247, 0.4074], ["Pd", "2b", 0.5, 0.1713, 0.6875], ["Pd", "2b", 0.5, 0.3851, 0.0346], ["Ge", "2a", 0, 0.3939, 0.7623], ["Ge", "2b", 0.5, 0.1408, 0.3018]], "relaxed_in": "r²SCAN", "starting_structure": "a calculated one from the Alexandria database"}, "values": {"plasma_frequency_eV": 2.68, "rms_fermi_velocity_1e5_m_per_s": 2.89, "resistivity_times_mean_free_path_1e-16_ohm_m2": 21.1, "lowest_plasma_frequency_eV": 2.4, "highest_plasma_frequency_eV": 3.15, "resistivity_times_mean_free_path_along_best_axis_1e-16_ohm_m2": 15.7, "resistivity_times_mean_free_path_along_worst_axis_1e-16_ohm_m2": 25.9}, "ground_state": {"method": "r²SCAN", "program": "dft", "energy_above_hull_meV_per_atom": 97, "magnetic_order": "none"}, "notes_on_the_results": {"notes": ["The plasma frequency is 3.15 eV along a, 2.44 along c and 2.40 along b, with a root mean square of 2.68. On their own k-mesh, these sums have 0.54 states per eV and atom at the Fermi level.", "The resistivity times λ is 15.7 × 10⁻¹⁶ Ω m² along a, 25.2 along c and 25.9 along b, with a harmonic mean of 21.1."]}, "run_times": {"this_property": ["r²SCAN single point with band energies, 3 runs (12 atoms, 240 k-points): from 21 s (bands at 75 k-points) to 63 s (bands at 320 k-points) on 16 vCPUs (Intel Xeon), summing to 2.0 min.", "BoltzTraP2, band interpolation and Boltzmann transport, 2 runs (12 atoms, 6 bands): 3 s (75 irreducible k-points) and 3 s (184 irreducible k-points) on 4 vCPUs (AMD EPYC).", "Together these used 33 vCPU-minutes."]}}